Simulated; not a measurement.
{"formula": "Ag2InSnTe4", "space_group": "I-42m", "property": "orbital make-up of the electronic states", "method": {"name": "r²SCAN+rVV10, with Löwdin's projections of the states", "program": "our DFT code", "known_error": "In our tests on 61 crystals, our DFT code and VASP agreed within 0.05 eV on a centre and 1 point on a share nine times in ten, but another choice of orbitals often changes a share by 10 to 60% of itself, and typically moves a centre by 0.1 eV, or by 0.3 for an early metal's d and 0.7 for a metal's p."}, "notes": ["Our DFT code projects the states on free atoms' orbitals, made orthogonal by Löwdin's method, and our own script averages over energy, so counts and shares are approximate.", "A shell's centre is the mean energy of the middle 80% of its filled states, over all its element's atoms, and its marks are the means around their 10% and 90% points. Its count includes its share of the bonds, so a formally empty shell has one too.", "Energies are from the Fermi level, and states are counted down to −12 eV, or −17 for In 5s, In 5p, Sn 5s, Sn 5p, Te 5s and Te 5p. A shell may have gaps between its marks, so its centre is a mean and needn't be a level. Weight in a distant band can pull a mark far out, and the centre too.", "Densities of states are of both spins, and are converged to about 5%, except beside narrow peaks and in dips. Those at the Fermi level are averaged over about 0.1 eV, so beside a steep edge they take in its tail.", "The rest of the states lies in shells that aren't named, such as most elements' outer s, or in no orbital, as between the atoms. Most metals' empty p shells aren't projected on, so their neighbours' counts and shares take in part of that weight.", "These states are calculated without spin–orbit coupling, which would split In 5p, Sn 5p and Te 5p."], "structure": {"cell": {"a": 6.576, "c": 12.751}, "sites": [["Ag", "4d", 0, 0.5, 0.25], ["In", "2a", 0, 0, 0], ["Sn", "2b", 0, 0, 0.5], ["Te", "8i", 0.2428, 0.2428, 0.1318]], "relaxed_in": "r²SCAN+rVV10", "starting_structure": "a calculated one from the Alexandria database"}, "values": {"filled_shells": {"Ag 4d": {"electrons_per_atom": 9.9, "centre_eV": -4.48, "lower_mark_eV": -5.1, "upper_mark_eV": -2.7}, "In 5s": {"electrons_per_atom": 1.2, "centre_eV": -6.72, "lower_mark_eV": -12.0, "upper_mark_eV": -3.6}, "In 5p": {"electrons_per_atom": 1.7, "centre_eV": null, "lower_mark_eV": null, "upper_mark_eV": -1.9}, "Sn 5s": {"electrons_per_atom": 1.7, "centre_eV": -7.3, "lower_mark_eV": -11.1, "upper_mark_eV": -1.4}, "Sn 5p": {"electrons_per_atom": 2.0, "centre_eV": null, "lower_mark_eV": null, "upper_mark_eV": -2.2}, "Te 5s": {"electrons_per_atom": 1.8, "centre_eV": -11.83, "lower_mark_eV": -12.4, "upper_mark_eV": -8.2}, "Te 5p": {"electrons_per_atom": 4.5, "centre_eV": -3.19, "lower_mark_eV": -5.7, "upper_mark_eV": -1.2}}, "states_at_the_fermi_level_per_eV_per_atom": 0.36, "mean_states_per_eV_per_atom_in_ranges_from_the_fermi_level": {"−1.5 to 0 eV": 0.36, "−0.3 to 0 eV": 0.3, "0 to 0.3 eV": 0.33, "0 to 1.5 eV": 0.25}, "shares_at_the_fermi_level_percent": {"Te 5p": 62, "Sn 5s": 19, "Ag 4d": 5, "In 5p": 4, "Te 5s": 3, "Sn 5p": 3, "In 5s": 1, "the rest": 3}, "states_at_the_fermi_level_per_eV_per_atom_of_its_element": {"Ag 4d": 0.065, "In 5s": 0.034, "In 5p": 0.12, "Sn 5s": 0.55, "Sn 5p": 0.074, "Te 5s": 0.022, "Te 5p": 0.44}}, "ground_state": {"method": "r²SCAN+rVV10", "program": "our DFT code", "energy_above_hull_meV_per_atom": 88, "magnetic_order": "none"}, "notes_on_the_results": {"notes": ["Part of In 5p lies far down, among the s bands, which pull its lower mark down to −11.9 eV, and can pull its centre too, which comes out at −5.16 eV, so neither is given as a value.", "Part of Sn 5p lies far down, among the s bands, which pull its lower mark down to −10.9 eV, and can pull its centre too, which comes out at −4.28 eV, so neither is given as a value.", "Within 1.5 eV of the Fermi level the density of states, per eV and atom and averaged over about 0.1 eV, is highest (0.79) at −1.35 eV. Within 1.5 eV of the Fermi level it is lowest (0.054) at −0.60 eV."]}, "run_times": {"this_property": ["Our DFT code, r²SCAN+rVV10 single point with density of states (8 atoms, 6×6×6 k-mesh, 11×11×11 k-mesh for the density of states): 36 s on 16 vCPUs (AMD EPYC)."]}}